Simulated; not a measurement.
{"formula": "C6H4CsNO3", "space_group": "P2_1/c", "property": "point defect", "of": {"defect": "C vacancy", "site": ["C", "4e", 0.4906, 0.0041, 0.6632]}, "method": {"name": "DD-RSH-CAM supercell at one k-point, with the atoms held where r²SCAN+rVV10 left them after a search in PBEsol, and corrected for its size", "program": "VASP 6.6.1, with our DFT code for the band gap and the permittivities, and pydefect 0.10.1 for the correction"}, "notes": ["Only the nearest neighbours are listed, so longer bonds may be left out.", "In our tests on nine oxides of Zn, Cd or main-group metals, DD-RSH-CAM's gap was always wider than the measured one, by 0.7 eV on average. So this gap may be too wide, and levels may lie nearer one edge or both than is given.", "The remaining notes are on the crystal's structure and ground state.", "The gap in r²SCAN+rVV10 is typically 20 to 30% too narrow, by our tests."], "caution": "Some of these results are doubtful; see the notes after them.", "values": {"host_band_gap_eV": 5.58, "stable_charges": [1, 0], "transition_levels": [{"charges": "+1/0", "above_valence_band_eV": 2.02, "below_conduction_band_eV": 3.55}]}, "structure": {"cell": {"a": 8.124, "b": 7.637, "c": 11.691, "beta": 91.81}, "sites": [["Cs", "4e", 0.0095, 0.1448, 0.1293], ["C", "4e", 0.2112, 0.6348, 0.1298], ["C", "4e", 0.2638, 0.1539, 0.3862], ["C", "4e", 0.337, 0.0095, 0.3405], ["C", "4e", 0.3615, 0.2038, 0.93], ["C", "4e", 0.397, 0.6327, 0.1226], ["C", "4e", 0.4906, 0.0041, 0.6632], ["O", "4e", 0.1438, 0.4945, 0.1576], ["O", "4e", 0.1415, 0.7204, 0.6112], ["O", "4e", 0.3035, 0.0677, 0.9731], ["N", "4e", 0.4704, 0.7235, 0.5788], ["H", "4e", 0.131, 0.1659, 0.3904], ["H", "4e", 0.2613, 0.5952, 0.8044], ["H", "4e", 0.3979, 0.6213, 0.5483], ["H", "4e", 0.4294, 0.1172, 0.6975]], "relaxed_in": "r²SCAN+rVV10", "starting_structure": "a measured one from the Crystallography Open Database"}, "ground_state": {"method": "r²SCAN+rVV10", "program": "our DFT code", "energy_above_hull_meV_per_atom": 153, "magnetic_order": "none"}, "notes_on_the_results": {"notes": ["Charges from +2 to −2 were calculated, in a supercell of 120 atoms whose images lie 11.1 Å apart. There, at one mean-value k-point, away from Γ, VASP relaxed ten defect structures with PBEsol, and then, with r²SCAN+rVV10, the best at each charge that the defect held. A relaxation stops, often at its first step in the second functional, once it is predicted to gain under 4 meV more in the first or 8 meV in the second, and that gain is counted. One that runs out of steps may have up to 50 meV left. The size correction (after Kumagai and Oba) uses a static permittivity of 4.3 to 4.7 by axis. Of two sites it is on the one that is lowest at a charge of 0, by 2.98 eV in PBEsol. Its other charges were started only there, and on another site its levels may differ. Of the six sites that C has, only three were calculated.", "VASP then ran DD-RSH-CAM on three of the defect's structures and on the perfect cell, with the atoms held. Those are the states that were stable in r²SCAN or might become so, and the hybrid hasn't tested any other charge. The valence-band top is the perfect cell's highest level, moved by r²SCAN's step from its k-point to the true top, and the gap of 5.6 eV is DD-RSH-CAM's by our DFT code. DD-RSH-CAM's share of exact exchange falls from 100% at short range to 37% at long range, which is the inverse of the crystal's electronic permittivity, and is half way between at 0.4 Å.", "As the Fermi level rises through the gap, the defect's charge goes from +1 to 0. (+1/0) lies 2.02 eV above the valence-band top and 3.55 eV below the conduction-band bottom. No negative state was found to be stable in the gap.", "Counting from the valence-band top, the study from r²SCAN+rVV10's energies, in HSE06's gap of 3.8 eV, has (+1/0) at 0.96 eV. That puts (+1/0) 2.81 eV below HSE06's conduction-band bottom.", "At a charge of 0, one H atom nearby moves 1.3 Å towards the site, and then has 1 C at 1.09 Å, while one other H atom moves 0.8 Å away from the site, and 4 atoms have between them formed 1 H–O bond of 0.97 Å and 1 C–C bond of 1.41 Å. At a charge of +1, with one unpaired electron and 90% of the atoms' spin on three C and two O, one H atom nearby moves 1.3 Å towards the site, and then has 1 C at 1.08 Å, while 2 other H atoms move 0.7 to 0.9 Å, and 4 atoms have between them formed 1 H–O bond of 0.97 Å and 1 C–C bond of 1.43 Å.", "At a charge of +2, DD-RSH-CAM leaves a force of 2.2 eV/Å, net of any in the perfect cell, on an atom of a localised state that misses being stable by 0.40 eV, so that state might gain up to some tenths of an eV by relaxing.", "It didn't settle on every site, so a lower one may have been missed.", "The remaining notes are on the crystal's structure and ground state.", "Its volume ends 5% smaller than in the measured structure from which it began."], "on_the_method": {"known_error": "This sort of defect wasn't checked systematically, but donors' levels deeper than 0.1 eV were 0.4 eV from measured ones on average, and anion vacancies' 0.2 eV."}}, "run_times": {"this_property": ["Our DFT code, r²SCAN DFPT permittivity and Born charges with their ground state (60 atoms, 18 k-points, further k-points of its own for the field's response): 25 s on 16 vCPUs (AMD EPYC).", "Our DFT code, RPA@r²SCAN dielectric matrix at one q-point with its ground state (60 atoms, 1 k-point, 3,024 empty bands, 100 eV screening cutoff): 5.0 min on 16 vCPUs (Intel Xeon).", "Our DFT code, DD-RSH-CAM single point (60 atoms, 18 k-points): 5.6 min on 32 vCPUs (Intel Xeon).", "Our DFT code, DD-RSH-CAM's screened stand-in single point with band energies (60 atoms, 18 k-points, bands at 4 k-points): 8.5 min on 32 vCPUs (Intel Xeon).", "Our DFT code, r²SCAN single point, 2 runs (60 atoms): 10 s (18 k-points) and 18 s (60 k-points) on 16 vCPUs (AMD EPYC).", "Our DFT code, r²SCAN single point with band energies, 4 runs (60 atoms): from 11 s (24 k-points, bands at 4 k-points) to 26 s (18 k-points, bands at 48 k-points) on 16 vCPUs (AMD EPYC), summing to 69 s.", "Our DFT code, HSE06 single point with band energies (60 atoms, 18 k-points, bands at 4 k-points): 5.3 min on 32 vCPUs (AMD EPYC).", "Our DFT code, r²SCAN DFPT Γ-point phonons, permittivity and Born charges with their ground state (60 atoms, 18 k-points, further k-points of its own for the field's response): 2.7 min on 16 vCPUs (AMD EPYC).", "pydefect, finite-size charge corrections, 11 runs: 2 to 4 s each on 4 vCPUs (AMD EPYC), summing to 29 s.", "Its runs, timed or not, include those on the perfect crystal, and the semilocal search for the defect's structures."]}}